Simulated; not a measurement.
{"formula": "C22H4F10N4O2", "space_group": "P-1", "property": "band gap", "method": {"name": "HSE06, without phonons or spin–orbit coupling, but for the values that name the coupling", "program": "dft", "known_error": ""}, "notes": ["Coordinates of k are in the reciprocal axes of the conventional cell."], "values": {"band_gap_eV": 3.08, "gap_type": "indirect", "valence_top_at": "zone-boundary point k = (0, 0.5, 0)", "conduction_bottom_at": "zone-boundary point k = (0, 0, 0.5)", "least_direct_gap_eV": 3.35, "least_direct_gap_at": "zone-boundary point k = (0, 0, 0.5)", "band_gap_with_spin_orbit_eV": 3.08}, "structure": {"cell": {"a": 7.069, "b": 7.516, "c": 8.588, "alpha": 82.39, "beta": 76.43, "gamma": 88.42}, "sites": [["C", "2i", 0.0404, 0.3168, 0.0238], ["C", "2i", 0.0456, 0.6119, 0.1023], ["C", "2i", 0.0853, 0.428, 0.1259], ["C", "2i", 0.0977, 0.7336, 0.2021], ["C", "2i", 0.1951, 0.8223, 0.3949], ["C", "2i", 0.2676, 0.8112, 0.5396], ["C", "2i", 0.2905, 0.9667, 0.6074], ["C", "2i", 0.3263, 0.6496, 0.6157], ["C", "2i", 0.3664, 0.9621, 0.7422], ["C", "2i", 0.4085, 0.644, 0.7474], ["C", "2i", 0.428, 0.8004, 0.8119], ["H", "2i", 0.0704, 0.1744, 0.0412], ["H", "2i", 0.1519, 0.3721, 0.2231], ["O", "2i", 0.1531, 0.6699, 0.3402], ["N", "2i", 0.1053, 0.908, 0.1751], ["N", "2i", 0.1681, 0.9661, 0.2997], ["F", "2i", 0.2424, 0.1269, 0.542], ["F", "2i", 0.3041, 0.4942, 0.5633], ["F", "2i", 0.3841, 0.1134, 0.8017], ["F", "2i", 0.4653, 0.4883, 0.8145], ["F", "2i", 0.5025, 0.7947, 0.9398]], "relaxed_in": "r²SCAN+rVV10", "starting_structure": "a measured one from the Crystallography Open Database"}, "ground_state": {"method": "r²SCAN+rVV10", "program": "dft", "energy_above_hull_meV_per_atom": 350, "band_gap_eV": 2.41, "magnetic_order": "none"}, "notes_on_the_results": {"notes": ["Spin–orbit coupling doesn't change the gap in r²SCAN on this structure, and so is taken not to change HSE06's.", "The remaining notes are on the crystal's structure and ground state.", "Its volume ends 6% smaller than in the measured structure from which it began. The calculation leaves out thermal and zero-point expansion."]}, "run_times": {"this_property": ["HSE06 single point with band energies (42 atoms, 24 k-points, bands at 5 k-points): 31 s on 32 vCPUs (Intel Xeon).", "r²SCAN single point, 2 runs (42 atoms): 5 s (24 k-points) and 26 s (96 k-points) on 16 vCPUs.", "r²SCAN single point with band energies, 4 runs (42 atoms, 24 k-points): from 8 s (bands at 15 k-points) to 20 s (bands at 45 k-points) on 16 vCPUs, summing to 58 s.", "r²SCAN+SOC single point with band energies (42 atoms, 24 k-points, with a search for the band edges over many further k-points): 21 s on 16 vCPUs (AMD EPYC).", "Together these used 46 vCPU-minutes.", "Of these, the runs added for a study of the band edges with spin–orbit coupling (methods run: r²SCAN, r²SCAN+SOC) used 29 vCPU-minutes.", "A calculation may also rest on runs that weren't added for it."]}}